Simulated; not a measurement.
{"film": "amorphous Ga–Zn oxide (Ga:Zn = 5:1)", "defect": "one added H", "series": "Added H atoms in amorphous Ga–Zn oxide (Ga:Zn = 5:1), from site to site", "method": "Plane-wave PAW DFT in our DFT code, at the one k-point (¼, ¼, ¼) and at the film's own fixed lattice. r²SCAN found the structures, with the middle of a smooth cutoff at 330 eV in the searches and then at 540 eV. HSE06, DD-PBE0 and HISS are single points at those structures, at 510 eV. DD-PBE0 has 1/ε∞ = 0.309 of exact exchange, by the film's calculated ε∞, and HISS is a double range-separated hybrid. An even number of electrons was relaxed without spin, and then tested for a lower magnetic state in r²SCAN, but in the hybrids only at saddles with a narrow gap. \"HSE06, relaxed\" is no single point, but has each structure converged again in HSE06. At each charge DFT relaxed starting structures about the site, and for a full shell that stayed there a learned potential proposed more. The lowest form at the site was taken, which needn't be the lowest in the cell. Where hops were searched, it then settled, step by step, into any lower minimum that it reaches with its electrons kept, either over less than 0.2 eV or, if that minimum is no hop away, by a way no higher than its lowest hop. Values are for the settled form unless they say otherwise. H was searched throughout one sphere, of radius 3.5 Å about an O, so its forms lie at different places. At +1 it's a hydroxyl. At −1 it was searched as H⁻ on metal, and separately as a hydroxyl beside two electrons that metals trap within 4.2 Å of the H, and a level takes the lower of those in each method unless it says otherwise. That second search mostly began by drawing two metals together as the O between them made way. It had no learned potential, hops or settling, so how fast its form arises is unknown, and charge 0 wasn't started from it. A formation energy has the Fermi level at the conduction edge, counts O from ½O₂ and H from ½H₂ at rest, and has Kumagai and Oba's correction for a charge's images. A level (q/q′) is the Fermi level at which those charges tie. Levels are counted from the same method's conduction edge in the perfect cell, with its atoms at rest, so a negative one is in the gap and a positive one in the band. That edge is at Γ, from a 2×2×2 mesh. Electrons that spread over more than a quarter of the atoms are the band's, and give no value. Atoms' shares and charges, lengths and harmonic wavenumbers are r²SCAN's. A free energy adds the ideal gas and three modes for each atom that comes or goes, and no other change in the film's vibrations or edges. To see whether the glass itself had relaxed, each full shell's form was undone, with any missing O put back in the best of up to 25 holes. A form one hop away wasn't, and may include such a gain. It's the end of one of the lowest few hops, and others may end lower. In, Ga and Zn count as bonded to O within 2.65, 2.35 and 2.5 Å, and to H within 2.45, 2.2 and 2.25. A bond to O is broken or made if it passes that by 0.15 Å on both sides. Coordinates are in Å from the O, the vacant site, the H or the middle of two H.", "film's_making": "The film is modelled by 8 cubic, periodic and stoichiometric cells of 174 atoms, with no surface and no hydrogen of their own. A learned potential cooled each from a melt, at 10 K/ps from 1,900 to 700 K, at no pressure. r²SCAN relaxed the cells to zero pressure, though a cube keeps a shear stress of about 1 GPa, and aged them: it put a vacancy (neutral, and +2) or a proton at each O, or a hydride beside each metal atom, relaxed, undid that and relaxed again, and kept any form that was over 0.04 eV lower with no O–O or metal–metal bond. A wider search can still find lower ones. A sputtered or ALD film isn't made so, and its structure may differ.", "known_errors": "At 34 sites r²SCAN's search was repeated with twice the effort and another seed. Of their 60 forms, 49 kept their energy within 0.05 eV. Seven came out lower, by up to 0.4 eV (about 30% of r²SCAN's gap), and four higher, by up to 0.75. Forms in five compositions were relaxed again in cells eight times as large, in r²SCAN at the lower cutoff and with no new search. Some bare vacancies then gave their electrons to the band, and fell by 0.4 to 1.5 eV (30% of r²SCAN's gap or more), so the small cell can hold forms that a film wouldn't. They were all three neutral ones whose filled level lay within 0.3 eV of the conduction edge, three of 13 from there to 0.7, and seven of nine at +1 within 0.6, but none of 13 deeper forms. With electrons kept at the defect, 39 levels moved by 0.05 eV (root mean square; 4% of that gap), and 81 formation energies by 0.06, but 20 others, in which more than five atoms move over 0.5 Å, by 0.18 (15%). At the same structures, 16 r²SCAN levels differed in VASP by 0.04 eV, and 40 formation energies by 0.07 (root mean squares; 3 and 5% of the gap). From each method's conduction edge, 29 levels lay on average 0.57 eV higher in r²SCAN than in the RPA with G₀W₀'s edge, and 0.40 higher in HSE06 (19 and 14% of G₀W₀'s gap). DD-PBE0's and HISS's differed from the RPA's by 2 and 5% of it (root mean squares), though their gaps are 17% wider. Those tests were made before the hydroxyl was searched at −1. With about twice the starts its energy stayed within 0.05 eV at 17 of 24 sites, fell at six, by up to 0.3 eV (about 25% of r²SCAN's gap), and rose at one, by 0.4. A site then also starts from the whole cell's other minima, which lowered about one in eight, by a median of 0.3 eV and up to 1.2. Others may be missed by as much. In cells eight times as large, 20 forms with two electrons trapped beside one H were relaxed again too. Five of the nine whose filled level lay over r²SCAN's conduction edge or within 0.3 eV of it gave them to the band, but none of 11 deeper ones. With their electrons kept, their levels moved by 0.05 eV (root mean square; 3% of r²SCAN's gap). With the hydroxyl, 13 r²SCAN levels differed in VASP by 0.02 eV (2% of the gap), and 11 lay on average 0.57 eV over the RPA's, HSE06's 0.36 over, DD-PBE0's 0.04 under and HISS's 0.06 over (19, 12, 1 and 2% of G₀W₀'s gap). The correction for images puts its whole charge at the H, which by a model of two point charges lowers its level by about 0.02 eV.", "lab_check": "We found no measured thermodynamic level or formation energy of this defect in an amorphous film, so those and their trends with composition are unchecked. r²SCAN and HSE06 make H a shallow donor in crystalline ZnO, In₂O₃ and β-Ga₂O₃, as H or muonium is observed to be, while DD-PBE0 and HISS put its (+1/−1) level 0.3 eV under β-Ga₂O₃'s conduction edge. In dense amorphous InGaZnO₄ each method makes the lowest H⁺ stabler than the lowest H⁻ up to the conduction edge, in all eight cells, and in HSE06 no neutral atom was stable at any of 58 sites, as measured carriers and muons imply. A hydroxyl beside two trapped electrons, which was searched after that check, is stabler than the cell's lowest H⁺ at the edge in one of them in DD-PBE0 and HISS, and in none in r²SCAN or HSE06. With no bar set, H⁻'s filled level there (at the 50 or so sites where it stood out from the valence band) was on average 27% shallower in HSE06 than a measured state that grows with H but may be OH's, and 3 to 6% deeper in HISS and DD-PBE0. Five of hydrogen's harmonic wavenumbers in crystalline ZnO and In₂O₃ were 5.3% from measured ones in r²SCAN (root mean square, with the stretches' anharmonicity taken out), which just misses our bar of 5%. HSE06's gap of amorphous InGaZnO₄ is 21% under measured ones, and DD-PBE0's and HISS's are 8 to 9% over.", "cell": {"atoms": "Ga60 Zn12 O102", "side_Å": 12.83, "film's_density_g/cm³": 5.2}, "site": "cell 3, site 162, an O that was chosen at random, apart from its cell's others", "cell's_gap_eV": {"r²SCAN": 2.12, "HSE06": 3.35, "DD-PBE0": 4.66, "HISS": 4.3, "HSE06, relaxed": 3.4}, "calculated_static_permittivity_in_the_correction": 11.0, "charges": [{"charge": "+1", "starting_structures": "55, of which 17 went to another place or bonding", "hydrogen_is": "a hydroxyl", "hydrogen": [{"nearest_O_Å": 0.994, "next_O_Å": 1.62, "between_those_O_Å": 2.62, "nearest_O's_metals": "Ga at 1.87 Å (5 O), Ga at 1.94 Å (5 O)", "Bader_charge_e": 0.63}], "from_the_chosen_site_Å": 2.6, "film's_change": {"furthest_move": "O by 1.10 Å", "move_over_0.5_Å": "2 O and 1 Zn", "bonds_broken": "1 Ga–O and 1 Zn–O", "bonds_made": "1 Zn–O"}, "atoms_within_3.5_Å_xyz": "H 0.00 0.00 0.00; O 0.56 0.82 -0.03; O -1.00 -1.28 0.04; Ga -1.20 -1.01 -1.80; Ga 1.66 0.89 1.47; Ga 0.26 2.11 -1.45; O -0.79 0.85 -2.36; Zn -1.47 -1.08 1.99; O 2.94 -0.51 0.75; O 1.06 -0.19 2.88; Zn -1.61 2.23 1.49; O -2.88 1.37 0.11; O 0.10 2.28 2.35; O 0.24 -1.42 -2.96; O -1.79 0.62 2.80; Ga -1.13 -3.25 0.05; O 2.64 0.50 -2.19; O -1.11 3.26 -0.63", "H's_wavenumbers_cm⁻¹": [3085, 1288, 785], "formation_energy_eV": {"r²SCAN": -0.38, "HSE06": -0.16, "DD-PBE0": 0.37, "HISS": 0.21, "HSE06, relaxed": -0.13}, "of_which_the_images'_correction_in_r²SCAN_eV": 0.14}, {"charge": "0", "searched_without": "any start from the hydroxyl beside trapped electrons, which with one electron may be a form too, and the lowest", "starting_structures": "2, of which 1 trapped their charge elsewhere in the film and 1 gave electrons to the conduction band", "no_form": "r²SCAN found none here, and the hybrids weren't tried."}, {"charge": "−1", "searched_as": "H⁻ on metal", "starting_structures": "45, of which 14 went to another place or bonding and 2 gave electrons to the conduction band", "hydrogen_is": "H on metal", "hydrogen": [{"nearest_O_Å": 2.666, "its_metals": "Ga at 1.55 Å (4 O)", "Bader_charge_e": -0.4}], "from_the_chosen_site_Å": 3.45, "film's_change": {"furthest_move": "O by 1.74 Å", "move_over_0.5_Å": "2 O", "bonds_broken": "1 Ga–O", "bonds_made": "1 Ga–O and 1 Zn–O"}, "atoms_within_3.5_Å_xyz": "H 0.00 0.00 0.00; Ga 0.23 0.04 1.54; O 1.03 2.32 -0.83; O 2.05 -0.91 -1.48; O -1.27 1.49 1.87; Ga 1.97 0.91 -1.67; O 2.00 -0.92 1.71; O -0.69 -1.33 2.45; O 1.15 1.58 2.30; O -0.04 -2.74 -1.43; Ga 3.01 -0.94 0.13; Ga 1.31 2.80 0.91; Zn 0.80 -1.52 -2.90; O 3.33 0.93 -0.20; O 0.93 0.50 -3.32", "H's_wavenumbers_cm⁻¹": [1938, 715, 618], "highest_filled_Kohn–Sham_level_with_over_8%_on_H,_where_near_or_over_the_valence_edge_eV": {"r²SCAN": -2.02, "HSE06": -3.06, "DD-PBE0": -4.32, "HISS": -3.95, "HSE06, relaxed": -3.06}, "formation_energy_eV": {"r²SCAN": 0.29, "HSE06": 0.11, "DD-PBE0": -0.48, "HISS": -0.41, "HSE06, relaxed": 0.09}, "of_which_the_images'_correction_in_r²SCAN_eV": 0.14, "to_add_for_a_free_energy_eV": {"for its H, against 0.05 bar of H₂": {"100 °C": 0.32}}}, {"charge": "−1", "searched_as": "a hydroxyl beside two trapped electrons", "starting_structures": "87, of which 19 went to another place or bonding, 2 gave electrons to the conduction band and 6 trapped their charge elsewhere in the film", "hydrogen_is": "a hydroxyl", "hydrogen": [{"nearest_O_Å": 0.989, "next_O_Å": 1.75, "between_those_O_Å": 2.67, "nearest_O's_metals": "Ga at 1.88 Å (5 O), Ga at 2.07 Å (5 O)", "Bader_charge_e": 0.62}], "trapped_electrons": {"of_the_highest_filled_level": "Ga with 3 O has 24% (and gains 0.82 e), Zn with 3 O has 17% (and gains 0.40 e)", "closest_of_those_metals": "Ga–Zn at 2.45 Å, against 3.40 in the perfect film"}, "from_the_chosen_site_Å": 3.06, "film's_change": {"furthest_move": "O by 2.30 Å", "move_over_0.5_Å": "2 O, 1 Zn and 1 Ga", "bonds_broken": "4 Ga–O and 2 Zn–O", "bonds_made": "1 Ga–O and 2 Zn–O"}, "atoms_within_3.5_Å_xyz": "H 0.00 0.00 0.00; O -0.02 -0.83 -0.54; O 0.06 1.73 0.19; Ga -1.09 -0.30 -2.00; Ga 1.43 1.63 1.38; O -2.51 -0.79 0.48; Ga -1.38 -2.33 -0.09; O 2.69 0.29 0.73; O -0.73 1.59 -2.49; Zn -1.86 -0.67 2.32; O 0.91 0.72 2.92; Ga 0.04 2.87 -1.36; Ga 3.06 0.00 -1.06; O -1.70 -2.16 -1.94; O 2.38 1.29 -2.19", "H's_wavenumbers_cm⁻¹": [3272, 1032, 878], "trapped_electrons'_Kohn–Sham_level_eV": {"r²SCAN": -1.39, "HSE06": -2.17, "DD-PBE0": -3.33, "HISS": -2.83, "HSE06, relaxed": -2.14}, "formation_energy_eV": {"r²SCAN": 0.53, "HSE06": 0.28, "DD-PBE0": -0.26, "HISS": -0.09, "HSE06, relaxed": 0.25}, "of_which_the_images'_correction_in_r²SCAN_eV": 0.13, "relaxed_at_+1,_in_r²SCAN_at_the_lower_cutoff": {"over_the_form_given_at_+1_eV": 0.55, "film's_furthest_atom_from_its_first_place_Å": 2.42}}], "level_(+1/−1)_from_the_conduction_edge_eV": {"r²SCAN": 0.34, "HSE06": 0.14, "DD-PBE0": -0.43, "HISS": -0.31, "HSE06, relaxed": 0.11}, "that_level_with_each_form_at_−1_eV": {"searched as H⁻ on metal": {"r²SCAN": 0.34, "HSE06": 0.14, "DD-PBE0": -0.43, "HISS": -0.31, "HSE06, relaxed": 0.11}, "searched as a hydroxyl beside two trapped electrons": {"r²SCAN": 0.45, "HSE06": 0.22, "DD-PBE0": -0.32, "HISS": -0.15, "HSE06, relaxed": 0.19}}, "stable_charge_at_the_conduction_edge,_before_any_hop": {"r²SCAN": "+1", "HSE06": "+1", "DD-PBE0": "−1", "HISS": "−1", "HSE06, relaxed": "+1"}, "those_methods_agree_on_it": false, "notes": ["In the first form at −1, the film doesn't go back once the defect is undone, but in r²SCAN stays 0.43 eV over where it began.", "In the second form at −1, a start whose charge was trapped further off, and so doesn't count as this defect's, lay 0.1 eV lower in the search.", "In the second form at −1, the film doesn't go back once the defect is undone, but in r²SCAN stays 1.94 eV over where it began."], "note_on_the_runs": "A run of rough relaxations has up to four, with the time of all and the steps of the longest.", "run_times": ["rough r²SCAN relaxations of a search, in our DFT code, 56 runs (174 to 175 atoms): 55 to 1,567 s each on 4 vCPUs (AMD EPYC, AMD EPYC 9755, Intel Xeon).", "relaxations with a learned potential, and not DFT, 2 runs (175 atoms): 6 to 8 s each on one shared H100.", "r²SCAN relaxation and single point, in our DFT code, 7 runs (174 to 175 atoms): 290 to 435 s each on 8 vCPUs (AMD EPYC 9755, Intel Xeon).", "single points in HSE06, DD-PBE0, HISS, with the search for lower states, in our DFT code, 4 runs (174 to 175 atoms): 38 to 65 s each on one H100.", "HSE06 relaxation and single point, in our DFT code, 4 runs (174 to 175 atoms): 22 to 24 s each on one H100.", "r²SCAN force constants by finite differences, in our DFT code, 3 runs (175 atoms): 355 to 711 s each on 8 vCPUs (AMD EPYC 9755).", "the molecule H₂ in each method, in our DFT code (2 atoms): 41 s on one H200.", "single points in r²SCAN, HSE06, DD-PBE0, HISS, with the search for lower states, in our DFT code (174 atoms): 124 s on one H100.", "single points in HSE06, with the search for lower states, in our DFT code (174 atoms): 39 s on one H100."]}